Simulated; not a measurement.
{"formula": "CsYCdCl6", "space_group": "P312", "property": "electric field gradients and quadrupole couplings", "method": {"name": "r²SCAN+rVV10", "program": "dft", "known_error": "In our tests on 74 crystals, 83 quadrupole couplings of various elements lay typically 10% from the measured ones, and within 25% four times in five, though small ones can be far off."}, "notes": ["The gradients are for atoms at rest. Vzz is the tensor's principal value of largest size. A coupling is the size of eQVzz/h, for the isotope's tabulated quadrupole moment Q (Stone, IAEA, INDC(NDS)-0833, 2021).", "The remaining notes are on the crystal's structure and ground state.", "The gap of a halide in r²SCAN+rVV10 is typically 25 to 35% too narrow, by our tests."], "values": {"sites": {"Cs": {"Vzz_1e21_V_per_m2": -4.42, "asymmetry": 0.0, "isotope": "133Cs", "quadrupole_coupling_size_MHz": 0.366, "highest_NQR_line_MHz": 0.079}, "Y": {"Vzz_1e21_V_per_m2": -0.156, "asymmetry": 0.0}, "Cd": {"Vzz_1e21_V_per_m2": -0.36, "asymmetry": 0.0}, "Cl": {"Vzz_1e21_V_per_m2": -5.07, "asymmetry": 0.79, "Vzz_axis": "at 89° to its shortest bond (to Cd)", "isotope": "35Cl", "quadrupole_coupling_size_MHz": 10.0, "highest_NQR_line_MHz": 5.5}}}, "structure": {"cell": {"a": 6.851, "c": 7.595}, "sites": [["Cs", "1a", 0, 0, 0], ["Y", "1d", "1/3", "2/3", 0.5], ["Cd", "1f", "2/3", "1/3", 0.5], ["Cl", "6l", -0.001, 0.3749, 0.2994]], "relaxed_in": "r²SCAN+rVV10", "starting_structure": "a calculated one from the Alexandria database"}, "ground_state": {"method": "r²SCAN+rVV10", "program": "dft", "energy_above_hull_meV_per_atom": 42, "magnetic_order": "none"}, "notes_on_the_results": {"notes": ["By Löwdin's projections, Cl's p orbital along the axis of Vzz holds 1.90 electrons, and the two across it 1.82 each on average. These counts move charge from anions to cations, so they compare only between sites with like neighbours, and to about 0.03 electron. In our tests an imbalance of under 0.2 electron followed the gradient poorly."]}, "run_times": {"this_property": ["r²SCAN+rVV10 single point with electric field gradients (9 atoms, 150 k-points): 32 s on 4 vCPUs (Intel Xeon).", "r²SCAN+rVV10 single point (9 atoms, 150 k-points): 36 s on 4 vCPUs (Intel Xeon).", "Together these used 4.5 vCPU-minutes."]}}